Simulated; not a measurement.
{"formula": "CuSbS2", "space_group": "Pnma", "property": "lattice thermal conductivity", "of": {"temperature_K": 300}, "method": {"name": "harmonic phonons by finite displacements in r²SCAN+rVV10", "program": "Our DFT code for the forces and phonopy 4.13 for the interpolation, with our own scripts for the force constants and sums", "known_error": "In our tests of r²SCAN, 11 of 136 crystals with a measured structure had an imaginary mode, and in 7 crystals whose lowest mode was at 20i to 73i cm⁻¹, VASP's lay within 9 cm⁻¹ of it."}, "notes": ["The values leave out spin–orbit coupling.", "The remaining notes are on the crystal's structure and ground state.", "A crystal with this formula and space group has been made, but this one began from another, predicted structure, and needn't have the same arrangement of atoms.", "r²SCAN+rVV10 puts Cu's and Ag's filled d levels too high, so such a compound's gap is typically 0.6 to 1.1 eV too narrow, and can close."], "values": {"conductivity_W_per_m_K": null}, "structure": {"cell": {"a": 14.874, "b": 3.859, "c": 6.198}, "sites": [["Cu", "4c", 0.0408, 0.25, 0.0852], ["Sb", "4c", 0.37, 0.25, 0.9823], ["S", "4c", 0.0196, 0.25, 0.7254], ["S", "4c", 0.1822, 0.25, 0.2279]], "relaxed_in": "r²SCAN+rVV10", "starting_structure": "a calculated one from the Alexandria database"}, "ground_state": {"method": "r²SCAN+rVV10", "program": "our DFT code", "energy_above_hull_meV_per_atom": 99, "magnetic_order": "none"}, "notes_on_the_results": {"notes": ["No conductivity was calculated, since the Boltzmann equation needs every phonon to be real.", "There are imaginary modes at 2 of the 8 wavevectors that were calculated. The lowest calculated mode is 15i cm⁻¹ at Γ. It has 39% of its kinetic energy on Sb, 39% on S and 22% on Cu, and moves the atoms mostly along b. S moves furthest. So the crystal would probably distort at 0 K, unless zero-point motion prevents it. Heat can make such a structure stable, which harmonic phonons can't show.", "The remaining notes are on the crystal's structure and ground state.", "Another structure of this formula, a measured one (COD 9009503) in space group Pnma too but with its atoms arranged differently, lies 97 meV per atom below the crystal."]}, "run_times": {"this_property": ["Our DFT code, r²SCAN+rVV10 single point (16 atoms, 96 k-points): 19 s on 4 vCPUs (AMD EPYC).", "Our DFT code, r²SCAN+rVV10 single point, 64 runs: from 12 s (16 atoms, 96 k-points) to 88 s (32 atoms, 48 k-points) on 16 vCPUs, summing to 34 min.", "Our DFT code, r²SCAN DFPT permittivity and Born charges with their ground state (16 atoms, 80 k-points, further k-points of its own for the field's response): 69 s on 16 vCPUs (AMD EPYC).", "phonopy, phonon spectrum and thermal properties from given force constants (16 atoms): 3 s on 4 vCPUs (AMD EPYC).", "phonopy, phonon density of states from given force constants (16 atoms): 2 s on 4 vCPUs (AMD EPYC).", "Together these used 9.4 vCPU-hours."]}}